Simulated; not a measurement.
{"formula": "Y3Ag2Zn9", "space_group": "Immm", "property": "surface energy and work function", "of": {"face": "(0 0 1)", "terminations": ["2 Zn, with 2 Zn at 0.34 Å and Y at 0.90 Å beneath it as cut", "YAg2Zn, with 2 Zn at 1.81 Å beneath it as cut"]}, "method": {"name": "r²SCAN on a slab", "program": "dft", "known_error": "In our r²SCAN tests, work functions were 0.2 eV too low on average and up to 0.7 (37 faces of 16 crystals), and five elements' mean surface energies within 21% of measurement; compounds' are untested."}, "notes": ["The surface stress is rough: in our test on one face of a metal, it went from 0.8 to 1.9 N/m with the mesh and the thickness.", "The cut breaks 21.0 Y–Zn (3.05 to 3.48 Å), 15.7 Ag–Zn (2.63 to 2.86 Å), 5.2 Y–Ag (3.16 Å) and 5.2 Zn–Zn (2.62 Å) bonds per nm², for the two new faces together.", "The slab's two sides differ, so its energy and stress are their means, and any pair of numbers is in the order of the terminations.", "The slab is bare and stoichiometric. A learned potential (PET-OMat) chose its cut and starting positions, from which r²SCAN relaxed it, with its middle held. A reconstruction may have been missed, and no other thickness was tried."], "values": {"mean_surface_energy_J_per_m2": 1.28, "work_function_eV": [4.57, 3.62], "mean_tensile_surface_stress_averaged_over_directions_N_per_m": 0.6, "outer_atoms_move_out_from_slab_middle_A": [{"Zn": 0.04}, {"Y": -0.23, "Ag": -0.05, "Zn": -0.21}]}, "structure": {"cell": {"a": 4.381, "b": 8.708, "c": 13.153}, "sites": [["Y", "2a", 0, 0, 0], ["Y", "4i", 0, 0, 0.2939], ["Ag", "4h", 0, 0.1856, 0.5], ["Zn", "2d", 0.5, 0, 0.5], ["Zn", "8l", 0, 0.2817, 0.1376], ["Zn", "8l", 0, 0.3593, 0.3367]], "relaxed_in": "r²SCAN", "starting_structure": "a calculated one from the Alexandria database", "slab": {"atoms": 28, "thickness_A": 13.2, "surface_cell": {"a": 4.38, "b": 8.71, "gamma": 90.0}}}, "ground_state": {"method": "r²SCAN", "program": "dft", "energy_above_hull_meV_per_atom": 6, "magnetic_order": "none"}, "notes_on_the_results": {"notes": ["Another cut of this face gives 1.35 J/m²."]}, "run_times": {"this_property": ["The learned potential PET-OMat, first guess at the structure, which DFT may not use (14 atoms): 10 s on 4 vCPUs (AMD EPYC).", "The learned potential PET-OMat, screening and relaxations of candidate slabs, 4 runs (at most 112 atoms): from 40 s (1 face) to 8.1 min (13 faces) on 16 vCPUs, summing to 11 min.", "r²SCAN relaxation in a fixed cell, 5 runs (cell with vacuum): from 44 s (28 atoms, 45 k-points, 4 steps) to 2.3 min (56 atoms, 25 k-points, 4 steps) on 16 vCPUs (Intel Xeon), summing to 6.5 min.", "r²SCAN single point, 9 runs: from 69 s (14 atoms, 1,050 k-points) to 3.5 min (56 atoms, 49 k-points, cell with vacuum) on 16 vCPUs (Intel Xeon), summing to 17 min.", "Together these used 9.2 vCPU-hours.", "These runs were for 5 cuts of its faces together."]}}